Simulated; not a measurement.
{"material": "a (101) superlattice of rutile TiO₂ and GeO₂, with 1 and 1 planes of cations in turn, stress-free", "wanted": "its permittivity, soft modes and gap, as a capacitor's dielectric", "series": ["a (101) superlattice of rutile TiO₂ and another oxide, with 1 and 1 planes of cations in turn, stress-free: that oxide changes", "a (hkl) superlattice of rutile TiO₂ and GeO₂, with 1 and 1 planes of cations in turn, stress-free: the layers' plane changes", "a (101) superlattice of rutile TiO₂ and GeO₂, stress-free: the number of planes of each changes"], "method": "Plane-wave PAW DFT in VASP 6.6.1 (a patched build, r10), at 0 K and without spin, in a neutral periodic cell, Ti₄Ge₄O₁₆. It has a cutoff of 600 eV, mostly the GW potentials, a correction for Pulay stress, and 12 k-points, moved a quarter of a step off Γ. The learned potential PET-MAD searched for distortions from 34 shaken starts, and PBEsol relaxed its lowest minimum. Each functional relaxed the atoms and the lattice itself, and went on downhill wherever a vibration at Γ was unstable, alone or with a strain, whose stiffness was taken from the learned potential. So only distortions with this cell's period were tried. Force constants are by central differences: along all 69 directions in PBEsol, and along the soft and polar ones (8 in r²SCAN+rVV10 and 8 in the LDA) in the others, with PBEsol's between the rest. Optical permittivities and Born charges are by perturbation theory, which VASP doesn't have for meta-GGAs. So each permittivity that is labelled r²SCAN+rVV10 has that functional's structure and forces, but PBEsol's optical part and Born charges on that structure. For fields of 1 MV/cm, the atoms are relaxed at fixed strain under the field's forces on their zero-field Born charges, with the symmetry that the field leaves. Gaps are on a finer mesh through Γ. A hybrid's is for the r²SCAN+rVV10 structure, as PBEsol's gap there plus the hybrid's change from it on a coarse mesh. The dielectric-dependent hybrid is PBE0 with its share of exact exchange set to 1 over PBEsol's mean optical permittivity there. In r²SCAN+rVV10 the force on an atom of Ge has a numerical ripple as it crosses the real-space grid. That was measured by sliding the whole crystal rigidly, at one k-point, and taken off the force constants, though some of it remains in the structure and in the values in a field. ", "definitions": "Permittivities are relative and at fixed strain, for one domain with classical ions at 0 K, and have no part from moving walls, hopping defects or carriers. a, b and c are the conventional axes of the ideal rutile structure, as this cell deforms them. Where it shears them, values along a, b and c are along the three perpendicular directions that lie nearest to them. A mean is a third of the trace. A numerical range is for every force constant being 0.1 eV/Å² stiffer or softer, and a permittivity is given as over a value where a direction that carries a dipole is too flat to resolve. The permittivity between two fields is the change in electric displacement over the change in field, each applied to the relaxed cell. An axis's soft mode is the lowest transverse vibration that gives at least a tenth of the ions' permittivity along it, or else the one that gives most. Where several give about a tenth, a slight change in the forces can change which that is. A negative frequency is an imaginary one. A polar distortion is one that allows a polarisation which the ions on their ideal sites wouldn't, and may be only a dopant's off-centring. Shifts are from the nearest ideal sites, less the anions' mean shift. Their polarisation has no part from the electrons, and includes that of the atoms that move around a dopant or vacancy, which isn't ferroelectricity. Space groups hold within 0.012 Å, and coordinations are Hoppe's effective ones. A cell's framework is the bonds of the cations on Ti's sites, up to 1.3 times each one's mean length. The cell counts as its phase while it keeps most of the ideal framework's bonds, gains few others, and keeps roughly its shape, so it may be tilted, distorted, or rebuilt around a dopant.", "known_errors": ["Against measurements, where the first method is judged by marks that were set beforehand. In these checks alone, a cell with any polar distortion counts as having a 1/ε of 0, since none of the measured crystals is ferroelectric.", "1/ε of rutile, anatase, SnO₂ and GeO₂ at room temperature, in r²SCAN+rVV10, PBEsol and the LDA: 7 values are off by a mean 27%, 31% and 21%, or with signs −23%, −31% and −19% (mark 20%). That misses.", "1/ε of rutile, titanates and BaZrO₃ under 50 K, in r²SCAN+rVV10, PBEsol and the LDA: 6 values are off by a mean 32%, 49% and 31%, or with signs −27%, −49% and −2.7% (mark 20%). That misses.", "1/ε between undoped oxides or their axes, in r²SCAN+rVV10, PBEsol and the LDA: 20 changes are off by 23%, 24% and 26% of their mean size (mark 50%); the sign is right in 20, 20 and 20 of 20 (mark 80%). That passes. Scored again afterwards, with each polar cell's own permittivity: 20 changes are off by 24%, 26% and 26% of their mean size; the sign is right in 20, 19 and 20 of 20.", "SrTiO₃'s permittivity between ±1 MV/cm at room temperature, from a fit that is probably extrapolated, and which of two directions in rutile a field lowers more, in r²SCAN+rVV10, PBEsol and the LDA: 1 value is off by 39%, 54% and 17%, or with signs 39%, 54% and 17% (mark 30%); the sign is right in 1, 1 and 1 of 1 (mark 100%). That misses.", "Undoped oxides' soft modes at room temperature, in r²SCAN+rVV10, PBEsol and the LDA: 11 values are off by a mean 17%, 27% and 15%, or with signs −14%, −27% and −9% (mark 15%). That misses.", "Undoped oxides' lattice constants at room temperature, in r²SCAN+rVV10, PBEsol and the LDA: 12 values are off by a mean 0.2%, 0.3% and 1.2%, or with signs −0.2%, −0.3% and −1.2% (mark 0.5%). That passes.", "Undoped oxides' optical permittivity, which for the first method is PBEsol's on its structure, in r²SCAN+rVV10, PBEsol and the LDA: 7 values are off by a mean 15%, 16% and 15%, or with signs 15%, 16% and 15% (mark 10%). That misses.", "Undoped oxides' gaps, mostly optical ones, in HSE06, the dielectric-dependent hybrid, r²SCAN+rVV10, PBEsol and the LDA: 18 values are off by a mean 8%, 6%, 29%, 42% and 40%, or with signs −2.6%, 3.0%, −29%, −42% and −40% (mark 10%); 11 changes are off by 38%, 20%, 38%, 48% and 43% of their mean size (mark 50%); the sign is right in 10, 11, 10, 9 and 10 of 11 (mark 80%). That passes.", "No superlattice has a check against measurements.", "Undoped rutile TiO₂ is much too soft here. Its permittivity in r²SCAN+rVV10 is about 270 along a and 440 along c, against a measured 90 and 167 at room temperature, and 115 and 251 at 4 K (Samara and Peercy). So it probably turns polar too readily with strain or dopants. In PBEsol even the stress-free crystal distorts, by its vibration at (½, ½, ¼), which the real one doesn't.", "A ferroelectric cell's permittivity is that of one frozen domain. So a dopant or strain that makes it more polar can lower it here, and yet raise it at room temperature, by bringing the Curie point nearer. No such permittivity has a check against measurements.", "A finer k-mesh moved a soft mode's force constant by up to 0.1 eV/Å² in rutile, anatase and SrTiO₃, which is about 3% of a permittivity of 100, and 30% of one of 1,000. Equivalent axes can differ by as much. Four cases were repeated whole on finer meshes, which moved their gaps by under 1%.", "In the first 63 repeats in Quantum ESPRESSO, with other potentials, PBEsol's 1/ε differed by a median 3%. Soft crystals differed more: KTaO₃'s permittivity was about 330 here and 2,500 there, and BaO's 109 and 75.", "The learned potential slightly favours polar forms. Of the first 135 cells that were searched again from another seed, two ended lower, by 1 and 4 meV per formula unit. "], "doubts": ["Some of these results are doubtful; see the notes after them."], "static_permittivity_normal_to_the_layers": {"r²SCAN+rVV10": 40.4, "PBEsol": 111, "LDA": 48.0}, "static_permittivity_along_a_b_c": {"r²SCAN+rVV10": [140, 137, 44.9], "PBEsol": [810, 830, 102], "LDA": [196, 219, 49.2]}, "mean_static_permittivity": {"r²SCAN+rVV10": 107, "PBEsol": 580, "LDA": 155}, "principal_static_permittivities": {"r²SCAN+rVV10": [32.8, 137, 152], "PBEsol": [37.9, 830, 880], "LDA": [34.1, 211, 219]}, "optical_permittivity_along_a_b_c": {"PBEsol on the r²SCAN+rVV10 structure": [5.92, 5.93, 6.72], "PBEsol": [5.91, 5.92, 6.75], "LDA": [5.89, 5.9, 6.68]}, "normal to the layers": {"static_permittivity's_numerical_range": {"r²SCAN+rVV10": [39.1, 42.0], "PBEsol": [79.2, 267], "LDA": [45.2, 51.7]}, "permittivity_between_fields_of_±1_MV_per_cm": {"r²SCAN+rVV10": 39.8, "PBEsol": 64.4, "LDA": 46.5}, "polarisation_gained_in_each_field_uC_per_cm2": {"r²SCAN+rVV10": [3.43, 3.43], "PBEsol": [5.61, 5.61], "LDA": [4.03, 4.03]}, "energy_stored_in_each_field_J_per_cm3": {"r²SCAN+rVV10": [1.72, 1.72], "PBEsol": [2.39, 2.39], "LDA": [1.99, 1.99]}}, "soft_mode_along_a_b_c_per_cm": {"r²SCAN+rVV10": [76, 75, 76], "PBEsol": [30, 29, 30], "LDA": [62, 54, 62]}, "its_share_of_the_ions'_permittivity": {"r²SCAN+rVV10": [0.83, 0.8, 0.22], "PBEsol": [0.97, 0.96, 0.63], "LDA": [0.87, 0.87, 0.26]}, "the_cell's_lowest_and_highest_optical_vibration_per_cm": {"PBEsol": [28, 794]}, "gap_eV": {"r²SCAN+rVV10": 1.94, "PBEsol": 1.48, "LDA": 1.44, "HSE06": 3.25, "dielectric-dependent hybrid": 3.12}, "dielectric-dependent_hybrid's_share_of_exact_exchange": 0.162, "space_group": {"r²SCAN+rVV10": "P2_1/c", "PBEsol": "P2_1/c", "LDA": "P2_1/c"}, "a_b_c_A": {"r²SCAN+rVV10": [4.474, 4.481, 2.94], "PBEsol": [4.488, 4.493, 2.943], "LDA": [4.447, 4.452, 2.924]}, "angles_deg": {"r²SCAN+rVV10": [90.0, 89.7, 90.0], "PBEsol": [90.0, 89.7, 90.0], "LDA": [90.0, 89.6, 90.0]}, "volume_per_formula_unit_A3": {"r²SCAN+rVV10": 29.47, "PBEsol": 29.67, "LDA": 28.95}, "mean_polar_shift_of_Ti_along_a_b_c_A": {"r²SCAN+rVV10": [0.0, 0.0, 0.0], "PBEsol": [0.0, 0.0, 0.0], "LDA": [0.0, 0.0, 0.0]}, "what_explains_them_in_r²SCAN+rVV10": {"by_element": {"Ti": {"mean_bond_A": 1.951, "shortest_bond_A": 1.934, "coordination": 6.0, "largest_shift_A": 0.0, "mean_PBEsol_born_charge_along_a_b_c_e": [6.18, 6.23, 6.53]}, "Ge": {"mean_bond_A": 1.896, "shortest_bond_A": 1.875, "coordination": 6.0, "largest_shift_A": 0.0, "mean_PBEsol_born_charge_along_a_b_c_e": [4.28, 4.25, 5.38]}, "O": {"largest_shift_A": 0.06, "mean_PBEsol_born_charge_along_a_b_c_e": [-2.61, -2.62, -2.98]}}, "framework's_bonds": {"ideal": 48, "lost": 0, "new": 0}, "valence_edge": {"over_the_mean_potential_at_the_oxygen_cores_eV": 123.0, "elements'_shares": {"O": 0.99}}, "conduction_edge": {"over_the_mean_potential_at_the_oxygen_cores_eV": 124.93, "elements'_shares": {"Ti": 0.83, "Ge": 0.09, "O": 0.08}}}, "changes": {"from": "rutile TiO₂, stress-free", "1000 over the mean static permittivity": {"r²SCAN+rVV10": 6.2, "PBEsol": -0.4, "LDA": 2.4, "methods_agree_on_the_sign": "no"}, "the gap, in eV": {"r²SCAN+rVV10": -0.27, "PBEsol": -0.39, "LDA": -0.4, "HSE06": -0.15, "dielectric-dependent hybrid": 0.12, "methods_agree_on_the_sign": "no"}}, "r²SCAN+rVV10_structure": {"cell_A": [[0.0, 4.481, 0.0], [0.016, 0.0, 5.88], [8.948, 0.0, 0.025]], "fractional_positions": {"Ti": "0.0000 0.0000 0.0000; 0.5000 0.7500 0.2500; 0.5000 0.2500 0.7500; 0.0000 0.5000 0.5000", "Ge": "0.5000 0.2500 0.2500; 0.0000 0.5000 0.0000; 0.0000 0.0000 0.5000; 0.5000 0.7500 0.7500", "O": "0.3129 0.0074 0.1524; 0.7025 0.0049 0.3482; 0.7975 0.2549 0.0982; 0.2025 0.2451 0.4018; 0.2975 0.4951 0.1518; 0.6871 0.4926 0.3476; 0.8129 0.7426 0.0976; 0.1871 0.7574 0.4024; 0.2975 0.9951 0.6518; 0.6871 0.9926 0.8476; 0.8129 0.2426 0.5976; 0.1871 0.2574 0.9024; 0.3129 0.5074 0.6524; 0.7025 0.5049 0.8482; 0.7975 0.7549 0.5982; 0.2025 0.7451 0.9018"}}, "notes_on_the_results": {"doubts": ["In PBEsol a vibration that carries a dipole is so soft that the static permittivity normal to the layers is uncertain by more than 20%."]}, "run_times": ["a search with the learned potential PET-MAD, 3 runs (24 atoms): 45 to 69 s each on 16 vCPUs (AMD EPYC).", "PBEsol relaxation in VASP, 8 runs (24 atoms): 174 to 577 s each on 16 vCPUs (AMD EPYC, Intel Xeon).", "PBEsol forces on displaced atoms in VASP, 11 runs (24 atoms): 512 to 945 s each on 16 vCPUs (AMD EPYC, Intel Xeon).", "r²SCAN+rVV10 relaxation in VASP, 5 runs (24 atoms): 936 to 1,492 s each on 16 vCPUs (AMD EPYC, Intel Xeon).", "PBEsol permittivity and Born charges by perturbation theory in VASP, 4 runs (24 atoms): 674 to 1,226 s each on 16 vCPUs (AMD EPYC, Intel Xeon).", "r²SCAN+rVV10 forces on displaced atoms in VASP, 6 runs (24 atoms): 676 to 1,304 s each on 16 vCPUs (AMD EPYC, Intel Xeon).", "r²SCAN+rVV10 forces on a crystal that slides across the grid in VASP, 4 runs (24 atoms): 154 to 1,227 s each on 16 vCPUs (AMD EPYC, Intel Xeon).", "r²SCAN+rVV10 relaxation under constant forces in VASP (24 atoms): 866 s on 16 vCPUs (AMD EPYC).", "r²SCAN+rVV10 levels on a fine mesh in VASP (24 atoms): 392 s on 16 vCPUs (Intel Xeon).", "PBEsol relaxation under constant forces in VASP (24 atoms): 367 s on 16 vCPUs (AMD EPYC).", "PBEsol levels on a fine mesh in VASP, 4 runs (24 atoms): 126 to 382 s each on 16 vCPUs (AMD EPYC, Intel Xeon).", "LDA relaxation in VASP, 3 runs (24 atoms): 311 to 877 s each on 16 vCPUs (AMD EPYC).", "LDA forces on displaced atoms in VASP, 3 runs (24 atoms): 286 to 407 s each on 16 vCPUs (AMD EPYC, Intel Xeon).", "LDA permittivity and Born charges by perturbation theory in VASP (24 atoms): 905 s on 16 vCPUs (AMD EPYC).", "LDA relaxation under constant forces in VASP (24 atoms): 229 s on 16 vCPUs (AMD EPYC).", "LDA levels on a fine mesh in VASP (24 atoms): 294 s on 16 vCPUs (AMD EPYC).", "HSE06 single point in VASP, 3 runs (24 atoms): 557 to 716 s each on 32 vCPUs (AMD EPYC, Intel Xeon).", "dielectric-dependent hybrid single point in VASP (24 atoms): 701 s on 32 vCPUs (Intel Xeon)."]}